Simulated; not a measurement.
{"formula": "La3SbN", "space_group": "P4/mbm", "property": "relaxed structure and formation energy", "method": {"name": "r²SCAN+rVV10", "program": "dft"}, "notes": ["The values with spin–orbit coupling rest on a further run, with no atom moved. All the others leave it out.", "The hull is built from a list of measured and predicted phases of these elements, in the same method. Most of those were relaxed by a learned potential and then loosely by DFT, which in a few left the potential's cell as it was.", "The states at the Fermi level are averaged over about 0.1 eV.", "A label such as La1 counts that element's sites, in the structure's order.", "The formation energy is relative to double hcp La, rhombohedral Sb and N₂ molecules."], "values": {"formation_energy_eV_per_atom": -1.266, "energy_above_hull_meV_per_atom": 32, "cohesive_energy_eV_per_atom": 5.32, "band_gap_eV": 0.0, "states_at_fermi_level_per_eV_per_atom": 0.66, "unenhanced_sommerfeld_coefficient_mJ_per_K2_per_mol_of_atoms": 1.56, "density_g_per_cm3": 7.09, "volume_Å3_per_atom": 25.89, "magnetic_order": "none", "formation_energy_with_spin_orbit_eV_per_atom": -1.266, "band_gap_with_spin_orbit_eV": 0.0, "states_at_fermi_level_with_spin_orbit_per_eV_per_atom": 0.66, "dimensions_of_bonding": 3, "is_polar": false, "nearest_neighbours_Å": {"La–N": 2.53, "La–Sb": 3.45}, "neighbours": {"La1": "2 N at 2.54 Å (180° apart), 4 Sb at 3.57 Å and 8 La at 3.59 Å", "La2": "2 N at 2.53 Å (172° apart), 4 Sb (2 at 3.45 and 2 at 3.71 Å) and 8 La (4 at 3.58 and 4 at 3.59 Å)", "Sb": "12 La (4 at 3.45, 4 at 3.57 and 4 at 3.71 Å) [cuboctahedron]", "N": "6 La (4 at 2.53 and 2 at 2.54 Å) [NLa₆ octahedron]"}, "lowest_mixture_of_other_formulas": [{"formula": "La2Sb", "space_group": "I4/mmm", "share_of_atoms": 0.45, "formation_energy_eV_per_atom": -1.091, "structure_is_from": "the Materials Project"}, {"formula": "La4N3", "space_group": "R-3m", "share_of_atoms": 0.35, "formation_energy_eV_per_atom": -1.388, "structure_is_from": "OQMD"}, {"formula": "La2SbN", "space_group": "P4/nmm", "share_of_atoms": 0.2, "formation_energy_eV_per_atom": -1.608, "structure_is_by_analogy": true}], "energy_above_that_mixture_meV_per_atom": 32}, "structure": {"cell": {"a": 7.138, "c": 5.081}, "sites": [["La", "2a", 0, 0, 0], ["La", "4h", 0.2316, 0.7316, 0.5], ["Sb", "2d", 0, 0.5, 0], ["N", "2b", 0, 0, 0.5]], "relaxed_in": "r²SCAN+rVV10", "before_relaxation": {"source": "a calculated one from the Alexandria database", "space_group": "P4/mbm", "cell": {"a": 7.171, "c": 5.101}, "sites": [["La", "2a", 0, 0, 0], ["La", "4h", 0.2349, 0.7349, 0.5], ["Sb", "2d", 0, 0.5, 0], ["N", "2b", 0, 0, 0.5]]}}, "notes_on_the_results": {"notes": ["DFT reaches this structure both by itself and after a learned potential has taken the relaxation's first steps. No distortion of lower symmetry was looked for, except any that an order of spins or orbitals brings, so the crystal may be unstable against one.", "Another structure of this formula, one from OQMD in space group P6_3/mmc, lies 12 meV per atom below the crystal. That structure has a formation energy of −1.279 eV per atom and 25.7 Å³ per atom, and is listed with 10 atoms in its primitive cell. On its own mesh of k-points, that structure's gap is zero in r²SCAN+rVV10 (a full calculation may find another magnetic order, and a gap that differs by about 1 eV).", "No lower state came from starting with parallel or opposed spins."], "on_the_method": {"known_error": "On compounds with a large volume per atom in our tests, it missed measured formation enthalpies by 0.06 eV per atom and volumes by 1.7% on average. Its competing phases and elements may have used any of our builds. Put on one zero, their energies agreed within 0.13 meV per atom in nine of ten, but about one magnetic run in fifty ended in another state."}}, "run_times": {"relaxation_and_ground_state": ["The learned potential PET-MAD, first guess at the structure, which DFT may not use (10 atoms): 12 s on 4 vCPUs (AMD EPYC).", "r²SCAN+rVV10 single point, 9 runs (10 atoms): from 10 s (175 k-points, light settings) to 30 s (48 k-points, spin-polarised) on 4 vCPUs (AMD EPYC), summing to 2.8 min.", "r²SCAN+rVV10 single point, 5 runs (spin-polarised, light settings): from 9 s (20 atoms, 64 k-points) to 19 s (10 atoms, 175 k-points) on 16 vCPUs (AMD EPYC), summing to 72 s.", "r²SCAN+rVV10 relaxation (10 atoms, 144 k-points, 6 steps): 12 s on 16 vCPUs (AMD EPYC).", "r²SCAN+rVV10 relaxation (10 atoms, 54 k-points, 4 steps): 14 s on 4 vCPUs (AMD EPYC).", "r²SCAN+rVV10 single point with band energies (10 atoms, 160 k-points, bands at 108 k-points): 10 s on 16 vCPUs (AMD EPYC).", "r²SCAN+rVV10 single point with density of states (10 atoms, 64 k-points, 512-point k-mesh for the density of states): 24 s on 4 vCPUs (AMD EPYC).", "r²SCAN+rVV10+SOC single point with density of states (10 atoms, 64 k-points, 512-point k-mesh for the density of states): 27 s on 16 vCPUs (AMD EPYC).", "Together these used 47 vCPU-minutes."]}}